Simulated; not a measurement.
{"formula": "LaAuSn", "space_group": "P6_3mc", "property": "surface energy and work function", "of": {"face": "(1 0 -1 2)", "terminations": ["Au, with Sn at 0.41 Å and 2 La at 0.75 Å beneath it as cut", "Sn, with Au at 0.41 Å and 2 La at 0.63 Å beneath it as cut"]}, "method": {"name": "r²SCAN on a slab", "program": "dft", "known_error": "In our r²SCAN tests, work functions were 0.2 eV too low on average and up to 0.7 (37 faces of 16 crystals), and five elements' mean surface energies within 21% of measurement; compounds' are untested."}, "notes": ["The surface stress is rough: in our test on one face of a metal, it went from 0.8 to 1.9 N/m with the mesh and the thickness.", "The cut breaks 10.9 La–Au (3.20 to 3.64 Å), 10.9 La–Sn (3.29 to 3.53 Å), 7.3 Au–Sn (2.81 to 3.46 Å) and 3.6 La–La (4.04 Å) bonds per nm², for the two new faces together.", "The slab's two sides differ, so its energy and stress are their means, and any pair of numbers is in the order of the terminations.", "The slab is bare and stoichiometric. A learned potential (PET-OMat) chose its cut and starting positions, from which r²SCAN relaxed it, with its middle held. A reconstruction may have been missed, and no other thickness was tried.", "The values leave out spin–orbit coupling."], "caution": "Some of these results are doubtful; see the notes after them.", "values": {"mean_surface_energy_J_per_m2": 0.89, "work_function_eV": [3.35, 3.72], "mean_tensile_surface_stress_averaged_over_directions_N_per_m": 0.8, "outer_atoms_move_out_from_slab_middle_A": [{"Au": -0.7}, {"Sn": -0.02}]}, "structure": {"cell": {"a": 4.759, "c": 8.074}, "sites": [["La", "2a", 0, 0, 0], ["Au", "2b", "1/3", "2/3", 0.2037], ["Sn", "2b", "1/3", "2/3", 0.7754]], "relaxed_in": "r²SCAN", "starting_structure": "a calculated one from the Materials Project", "slab": {"atoms": 30, "thickness_A": 14.4, "surface_cell": {"a": 4.76, "b": 11.54, "gamma": 90.0}}}, "ground_state": {"method": "r²SCAN", "program": "dft", "energy_above_hull_meV_per_atom": 0, "magnetic_order": "none"}, "notes_on_the_results": {"notes": ["Relaxing moves Au atoms by up to 1.0 Å, so the values are of a face that has rearranged, and may no longer end as it was cut.", "Another cut of this face gives 0.94 J/m², as the mean of its two sides.", "The remaining notes are on the crystal's structure and ground state.", "The ground state's bands, in r²SCAN, touch or overlap only slightly, and that functional can close a real gap.", "Spin–orbit coupling takes the ground state's density of states at the Fermi level from 0.11 to 0.08 per eV per atom."]}, "run_times": {"this_property": ["The learned potential PET-OMat, first guess at the structure, which DFT may not use (6 atoms): 8 s on 4 vCPUs (AMD EPYC).", "The learned potential PET-OMat, screening and relaxations of candidate slabs, 3 runs (at most 112 atoms): from 26 s (1 face) to 3.2 min (12 faces) on 16 vCPUs (AMD EPYC), summing to 4.4 min.", "r²SCAN relaxation in a fixed cell, 6 runs (cell with vacuum): from 41 s (12 atoms, 64 k-points, 6 steps) to 15 min (60 atoms, 16 k-points, 6 steps) on 16 vCPUs (Intel Xeon), summing to 29 min.", "r²SCAN single point, 7 runs: from 33 s (12 atoms, 756 k-points) to 10 min (60 atoms, 30 k-points, cell with vacuum) on 16 vCPUs, summing to 17 min.", "r²SCAN single point, 4 runs: from 33 s (6 atoms, 1,296 k-points) to 4.3 min (6 atoms, 1,380 k-points) on 4 vCPUs (Intel Xeon), summing to 8.2 min.", "Together these used 14 vCPU-hours.", "These runs were for 6 cuts of its faces together."]}}